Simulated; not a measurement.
{"material": "amorphous Zr₀.₉Al₀.₁O₁.₉₅ on GaN", "family": "amorphous insulators on GaN and silicon carbide", "design": {"channel": "GaN", "host": "Zr", "guest": "Al", "share": 0.1, "nitrogen": 0}, "what": "one cell of amorphous Zr₀.₉Al₀.₁O₁.₉₅", "formula": "Al4Zr31O68", "method": "Quenched from the melt with the learned potential PET-MAD, which also gave the vibrations, and relaxed with its cell in r²SCAN (our DFT code). The gap with vibrations is from one snapshot, so its difference from the gap at rest is noisy. A gap is at Γ. It passes over one filled level for every 20 anions, and up to as many empty ones that are spread over fewer than ten atoms. The optical permittivity is from r²SCAN in VASP.", "check_against_measurements": {"summary": "Barriers for holes were compared with 18 photoemission values from three groups, mostly of simple oxides on GaN. A change of insulator within one group's values was 0.63 eV off, against 1.03 eV for predicting no change, but among the metal oxides alone it was hardly better than predicting no change. Barriers for electrons failed the same check (1.6 eV off, no better than no change), and oxynitrides, the interface's own dipole and the other properties are unchecked.", "properties": {"barrier for holes": {"bar": "missed, with an error in a change of 0.63 eV, where 0.5 was allowed and predicting no change gives 1.03", "least_change_taken_as_resolved": "0.65 eV"}}, "failed": {"barrier for electrons": "an error in a change of 1.63 eV, against a bar of 0.50 and 1.60 for predicting no change"}}, "known_limit": "Against 12 measured cases on GaN and SiC, ten of this method's conduction edges were within about 0.8 eV, as often high as low. MgO's was about 3 eV too low, and that of an oxide of Al and Ti 1.5 eV too high. So a change in the barrier for electrons between insulators was no better than predicting none.", "caveats": ["By our own rule, a cell is partly crystallised if its cations' strongest Bragg peak is over half a perfect crystal's. Glassy ones have 0.15 to 0.4 of it, and some lie between.", "The hybrid's gaps of these glasses can miss those of real films by about 2 eV either way. Silica's is 9.9 eV against a measured 8.9 (Afanas'ev and Stesmans, 2000), and MgO's barriers on GaN are 2.3 eV for holes and 0.1 for electrons, against a measured 1.2 and 2.8 (Supardan and colleagues, 2019)."], "quench_ps": 14.1, "partly_crystallised": false, "density_g_cm3": 5.002, "optical_permittivity_zz": 4.272, "gap_ev": {"r2scan": 4.23, "hse06": 5.308, "dielectric_dependent_pbe0": 5.923, "dielectric_dependent_pbe0_with_vibrations": 5.765}, "cations": {"Al": {"anions_around": 5.0, "median_bond_angstrom": 1.843}, "Zr": {"anions_around": 6.774, "median_bond_angstrom": 2.142}}, "largest_force_left_ev_angstrom": 0.037, "structure_from_learned_potential": {"lattice_angstrom": [[11.002, 0.0, 0.0], [0.0, 11.002, 0.0], [0.0, 0.0, 11.002]], "sites_fractional": [["Al", 0.2956, 0.265, 0.4013], ["O", 0.3621, 0.3084, 0.556], ["Zr", 0.1856, 0.2829, 0.005], ["Zr", 0.3702, 0.9893, 0.3768], ["Zr", 0.5989, 0.2102, 0.2615], ["Zr", 0.5021, 0.1913, 0.9964], ["O", 0.6568, 0.9151, 0.8508], ["O", 0.3023, 0.9246, 0.2186], ["O", 0.5292, 0.3259, 0.1342], ["O", 0.7159, 0.0952, 0.6777], ["O", 0.2444, 0.8811, 0.4529], ["O", 0.3969, 0.8734, 0.708], ["Zr", 0.1172, 0.7599, 0.3539], ["O", 0.4024, 0.5545, 0.9817], ["Zr", 0.2265, 0.8558, 0.636], ["O", 0.8849, 0.3028, 0.0709], ["O", 0.3145, 0.8017, 0.966], ["Zr", 0.5263, 0.998, 0.7414], ["O", 0.9281, 0.0827, 0.3591], ["Zr", 0.922, 0.2471, 0.2445], ["Al", 0.7893, 0.6231, 0.7797], ["Zr", 0.3178, 0.515, 0.5232], ["O", 0.5994, 0.5702, 0.1053], ["O", 0.6598, 0.692, 0.4552], ["O", 0.7583, 0.1613, 0.1979], ["O", 0.3403, 0.41, 0.3334], ["Zr", 0.3277, 0.6606, 0.8547], ["O", 0.0586, 0.7646, 0.5364], ["O", 0.8858, 0.5505, 0.5256], ["O", 0.4838, 0.0316, 0.5452], ["O", 0.5378, 0.3854, 0.8491], ["Zr", 0.8618, 0.1297, 0.9886], ["O", 0.8919, 0.5536, 0.0522], ["O", 0.0801, 0.6345, 0.216], ["Zr", 0.9906, 0.3911, 0.4993], ["Zr", 0.8735, 0.9335, 0.2302], ["O", 0.4488, 0.0324, 0.909], ["O", 0.2648, 0.0971, 0.0633], ["O", 0.9258, 0.7533, 0.3458], ["Zr", 0.5308, 0.7, 0.6152], ["Zr", 0.0371, 0.6321, 0.666], ["O", 0.861, 0.7525, 0.6942], ["Zr", 0.1525, 0.0624, 0.1967], ["O", 0.5002, 0.6735, 0.8011], ["O", 0.5171, 0.8782, 0.3566], ["Zr", 0.158, 0.4652, 0.2651], ["O", 0.9682, 0.0805, 0.1399], ["O", 0.68, 0.5927, 0.6641], ["O", 0.4492, 0.6309, 0.2717], ["O", 0.9184, 0.0232, 0.8338], ["Zr", 0.8883, 0.6043, 0.2157], ["Zr", 0.4008, 0.9264, 0.0594], ["O", 0.5586, 0.8268, 0.0909], ["O", 0.439, 0.1753, 0.3714], ["O", 0.2078, 0.5988, 0.3964], ["O", 0.6748, 0.1791, 0.9352], ["O", 0.724, 0.6978, 0.9095], ["Zr", 0.8408, 0.1307, 0.5126], ["O", 0.2567, 0.4383, 0.1179], ["O", 0.7318, 0.5514, 0.3039], ["O", 0.227, 0.1197, 0.356], ["Zr", 0.3653, 0.3292, 0.7603], ["Zr", 0.5887, 0.5568, 0.9267], ["O", 0.51, 0.0849, 0.1454], ["O", 0.1031, 0.4233, 0.9285], ["O", 0.7776, 0.7597, 0.1597], ["O", 0.1456, 0.3388, 0.42], ["O", 0.8724, 0.2652, 0.8298], ["O", 0.1203, 0.4901, 0.6], ["Zr", 0.8015, 0.9322, 0.7379], ["O", 0.0612, 0.8977, 0.2353], ["Zr", 0.8285, 0.7748, 0.5005], ["Al", 0.7029, 0.8287, 0.0098], ["O", 0.9748, 0.2304, 0.6055], ["Zr", 0.6074, 0.712, 0.2557], ["O", 0.1106, 0.2605, 0.1856], ["Zr", 0.9255, 0.4253, 0.9326], ["O", 0.0513, 0.169, 0.9434], ["O", 0.3469, 0.6892, 0.5789], ["O", 0.7989, 0.9552, 0.052], ["Zr", 0.5388, 0.2218, 0.5346], ["O", 0.17, 0.7203, 0.7578], ["O", 0.6651, 0.1114, 0.4323], ["Zr", 0.4328, 0.4866, 0.1634], ["O", 0.8463, 0.2974, 0.4174], ["O", 0.2047, 0.2466, 0.7778], ["O", 0.3585, 0.2911, 0.9448], ["O", 0.5976, 0.3455, 0.3916], ["O", 0.6822, 0.3322, 0.6039], ["O", 0.9717, 0.4371, 0.295], ["O", 0.6405, 0.8671, 0.6047], ["Al", 0.6183, 0.9518, 0.4608], ["O", 0.3278, 0.4994, 0.7242], ["O", 0.5052, 0.5299, 0.5253], ["Zr", 0.6862, 0.4923, 0.4797], ["O", 0.5044, 0.1943, 0.7259], ["O", 0.143, 0.0023, 0.6915], ["O", 0.8754, 0.9509, 0.5647], ["Zr", 0.6918, 0.295, 0.7849], ["O", 0.7445, 0.4662, 0.8587], ["O", 0.9362, 0.5578, 0.7929], ["Zr", 0.0559, 0.147, 0.7597], ["O", 0.749, 0.8974, 0.3724]]}, "structure_after_r2scan": {"lattice_angstrom": [[11.202, 0.079, -0.117], [0.079, 10.736, -0.14], [-0.117, -0.14, 11.111]], "sites_fractional": [["Al", 0.2948, 0.2628, 0.4004], ["O", 0.3589, 0.3034, 0.5547], ["Zr", 0.1896, 0.2812, 0.0084], ["Zr", 0.3665, 0.9845, 0.3789], ["Zr", 0.5948, 0.2059, 0.2605], ["Zr", 0.5174, 0.2065, 0.9882], ["O", 0.6589, 0.9168, 0.8447], ["O", 0.3075, 0.9286, 0.2152], ["O", 0.5331, 0.3319, 0.1367], ["O", 0.7216, 0.1035, 0.6757], ["O", 0.2452, 0.8772, 0.454], ["O", 0.3971, 0.8751, 0.7092], ["Zr", 0.1134, 0.7591, 0.3623], ["O", 0.4069, 0.5575, 0.9826], ["Zr", 0.2253, 0.854, 0.6364], ["O", 0.8837, 0.3016, 0.0705], ["O", 0.3248, 0.8094, 0.9595], ["Zr", 0.5248, 0.9974, 0.7405], ["O", 0.9166, 0.0816, 0.3599], ["Zr", 0.9159, 0.2478, 0.2438], ["Al", 0.7879, 0.6211, 0.7792], ["Zr", 0.3146, 0.5103, 0.5262], ["O", 0.6022, 0.5733, 0.1084], ["O", 0.6461, 0.6864, 0.4545], ["O", 0.7545, 0.1661, 0.2006], ["O", 0.338, 0.4085, 0.3344], ["Zr", 0.3351, 0.6621, 0.8514], ["O", 0.0674, 0.7656, 0.545], ["O", 0.8875, 0.559, 0.5241], ["O", 0.4847, 0.0319, 0.544], ["O", 0.5463, 0.3728, 0.8679], ["Zr", 0.8687, 0.1252, 0.9855], ["O", 0.8874, 0.5554, 0.0533], ["O", 0.0767, 0.631, 0.221], ["Zr", 0.9933, 0.3952, 0.4973], ["Zr", 0.8747, 0.9315, 0.2327], ["O", 0.4536, 0.0424, 0.9061], ["O", 0.258, 0.0928, 0.0604], ["O", 0.9256, 0.7561, 0.3526], ["Zr", 0.5298, 0.6955, 0.6156], ["Zr", 0.0353, 0.6389, 0.6756], ["O", 0.8609, 0.7524, 0.6948], ["Zr", 0.1526, 0.0603, 0.1952], ["O", 0.5053, 0.6642, 0.7985], ["O", 0.5145, 0.8789, 0.3523], ["Zr", 0.159, 0.4606, 0.2653], ["O", 0.9682, 0.0806, 0.1434], ["O", 0.6869, 0.5956, 0.6553], ["O", 0.4546, 0.6372, 0.2716], ["O", 0.9203, 0.0186, 0.8297], ["Zr", 0.8886, 0.6036, 0.2182], ["Zr", 0.4043, 0.9396, 0.0569], ["O", 0.5637, 0.8345, 0.0884], ["O", 0.4362, 0.1714, 0.3675], ["O", 0.2067, 0.5972, 0.4005], ["O", 0.6862, 0.174, 0.9294], ["O", 0.723, 0.6971, 0.9098], ["Zr", 0.835, 0.1366, 0.5131], ["O", 0.2589, 0.4393, 0.1194], ["O", 0.7391, 0.5556, 0.3075], ["O", 0.224, 0.1175, 0.3571], ["Zr", 0.3601, 0.3202, 0.7624], ["Zr", 0.593, 0.5553, 0.9329], ["O", 0.5125, 0.0924, 0.1345], ["O", 0.0998, 0.4217, 0.935], ["O", 0.7799, 0.7605, 0.1595], ["O", 0.1491, 0.3417, 0.4228], ["O", 0.8767, 0.2635, 0.8267], ["O", 0.1167, 0.4939, 0.6042], ["Zr", 0.7984, 0.9339, 0.7329], ["O", 0.0612, 0.8969, 0.2404], ["Zr", 0.818, 0.762, 0.4993], ["Al", 0.7043, 0.8312, 0.01], ["O", 0.973, 0.2337, 0.6029], ["Zr", 0.6116, 0.7208, 0.2554], ["O", 0.1127, 0.2623, 0.1856], ["Zr", 0.9264, 0.4266, 0.9332], ["O", 0.0533, 0.1676, 0.944], ["O", 0.3452, 0.6858, 0.5869], ["O", 0.805, 0.9541, 0.0511], ["Zr", 0.5352, 0.2239, 0.5321], ["O", 0.1737, 0.7222, 0.7626], ["O", 0.6618, 0.1094, 0.431], ["Zr", 0.4323, 0.4932, 0.1626], ["O", 0.8413, 0.3052, 0.4189], ["O", 0.2017, 0.2455, 0.7739], ["O", 0.3576, 0.2871, 0.944], ["O", 0.5914, 0.3467, 0.3902], ["O", 0.6801, 0.3311, 0.6022], ["O", 0.9731, 0.4351, 0.2986], ["O", 0.6385, 0.8668, 0.6026], ["Al", 0.6162, 0.9488, 0.4588], ["O", 0.3277, 0.4933, 0.7277], ["O", 0.5011, 0.5228, 0.5315], ["Zr", 0.6841, 0.488, 0.4763], ["O", 0.5069, 0.1969, 0.7214], ["O", 0.1383, 0.0027, 0.6899], ["O", 0.8619, 0.9475, 0.5579], ["Zr", 0.6977, 0.2897, 0.7813], ["O", 0.7446, 0.467, 0.8515], ["O", 0.9355, 0.5581, 0.7956], ["Zr", 0.051, 0.15, 0.7602], ["O", 0.737, 0.8816, 0.3655]]}, "run_times": ["r²SCAN and HSE06 on the channel's crystal in our DFT code (4 atoms): 11 s on 16 vCPUs (Intel Xeon).", "melt, quench and vibrations of the glass with PET-MAD, 6 runs (103 atoms): 2,084 to 2,220 s each on 4 vCPUs (AMD EPYC).", "r²SCAN relaxation of the glass in our DFT code, 6 runs (103 atoms): 127 to 911 s each on 16 vCPUs (AMD EPYC, Intel Xeon).", "levels of the glass in our DFT code, once with HSE06 and twice with dielectric-dependent PBE0, 6 runs (103 atoms): 203 to 425 s each on 16 vCPUs (AMD EPYC, Intel Xeon).", "melt and quench of the insulator on the channel with PET-MAD, 10 runs (286 atoms): 629 to 1,552 s each on 16 vCPUs (AMD EPYC, Intel Xeon).", "r²SCAN relaxation of the stack in our DFT code, 10 runs (376 atoms): 419 to 1,064 s each on 16 vCPUs (AMD EPYC, Intel Xeon)."]}